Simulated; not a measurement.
{"formula": "Sr4Rh2HfO9", "space_group": "P321", "property": "refractive index and optical absorption", "method": {"name": "r²SCAN by independent particles, moved to HSE06's gap, without excitons, local fields, phonons or spin–orbit coupling", "program": "dft", "known_error": "In our tests on 54 crystals with direct gaps over 1.2 eV, it missed the refractive index measured below the gap by 3% on average, while Abbe numbers were about a quarter too high, and absorption near the edge was often only half the measured."}, "notes": ["If this gap lies between the filled and the empty d levels of Rh, excitations within that shell can absorb light far below it.", "The onsets share the error of HSE06's gap. In our tests on 13 compounds of Ru, Rh or Os without moments, to which it gave under 2.3 eV, HSE06's gap was always wider than the measured one, by 0.35 eV on average.", "The remaining notes are on the crystal's structure and ground state.", "In our tests on compounds of Rh, Ir, Pd, Pt or Au with oxygen or a halogen, the gap in r²SCAN was typically 30 to 50% narrower than HSE06's, which may itself be too wide."], "caution": "Some of these results are doubtful; see the notes after them.", "values": {"refractive_index_at_long_wavelengths": 2.08, "electronic_permittivity": 4.31, "refractive_index_at_589_nm": 2.13, "refractive_index_at_589_nm_by_polarisation": {"across c": 2.05, "along c": 2.27}, "birefringence_at_long_wavelengths": 0.192, "birefringence_at_589_nm": 0.215, "abbe_number": 28, "onset_of_direct_absorption_at_1_per_μm_eV": 3.92, "onset_above_band_gap_eV": 0.07, "onset_of_direct_absorption_at_10_per_μm_eV": 4.18, "direct_absorption_at_589_nm_per_μm": 0, "efficiency_of_an_ideal_solar_cell_0.5_μm_thick_by_direct_absorption_percent": 0.1}, "structure": {"cell": {"a": 9.681, "c": 8.161}, "sites": [["Sr", "3e", 0.3694, 0, 0], ["Sr", "3f", 0.3219, 0, 0.5], ["Sr", "6g", 0.0363, 0.7006, 0.7476], ["Rh", "2c", 0, 0, 0.3333], ["Rh", "2d", "1/3", "2/3", 0.5694], ["Rh", "2d", "1/3", "2/3", 0.9029], ["Hf", "1a", 0, 0, 0], ["Hf", "2d", "1/3", "2/3", 0.2389], ["O", "3f", 0.8428, 0, 0.5], ["O", "6g", 0.0036, 0.1646, 0.1717], ["O", "6g", 0.1609, 0.5153, 0.7363], ["O", "6g", 0.179, 0.6836, 0.0641], ["O", "6g", 0.188, 0.6937, 0.4086]], "relaxed_in": "r²SCAN", "starting_structure": "a guess, made by putting other elements into another crystal's structure, and relaxing or resizing it with learned potentials"}, "ground_state": {"method": "r²SCAN", "program": "dft", "energy_above_hull_meV_per_atom": 0, "magnetic_order": "none"}, "notes_on_the_results": {"notes": ["Every transition is moved up by 1.50 eV, which makes the least direct gap 3.91 eV, as in HSE06. The band gap in HSE06 is 3.85 eV, and without phonons nothing is absorbed between the two.", "The transition across r²SCAN's least direct gap, at L, is weak: its Kane energy 2|p|²/m is 0.02 eV, as a mean over polarisations (0.02 across c and 0.04 along c). Several states lie at each end, and the Kane energy is summed over those at one end. The first transition at that point whose mean Kane energy is 1 eV or more lies 2.29 eV higher.", "The polarisations' onsets lie close together: their spread, from where one reaches 1 per μm to where all do, is 0.03 eV.", "Up to 11 eV, the mean ε₂, smoothed by 0.1 eV, has peaks of 0.93 at 4.2 eV, 7.3 at 6.6 eV and 5.0 at 8.0 eV.", "Spin–orbit coupling, which is left out, narrows the least direct gap by 0.07 eV, and may move the onsets by as much."]}, "run_times": {"this_property": ["HSE06 single point with band energies (48 atoms, 18 k-points, bands at 3 k-points): 76 s on 32 vCPUs (AMD EPYC).", "r²SCAN single point with independent-particle optics (48 atoms, 36 k-points, 478 bands, k·p interpolation between the k-points): 2.0 min on 16 vCPUs (AMD EPYC).", "r²SCAN single point with independent-particle optics (48 atoms, 36 k-points, 1 k-point for the optics, 173 empty bands): 71 s on 16 vCPUs (AMD EPYC).", "Together these used 91 vCPU-minutes."]}}